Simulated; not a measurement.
{"title": "A matched pair for the selective deposition of Mo: MoCl₅, with acetone as the inhibitor, on Mo(110) and on SiO₂", "precursor": "MoCl₅ [molybdenum pentachloride]", "inhibitor": "acetone", "series": ["Selective deposition: MoCl₅ [molybdenum pentachloride], after each inhibitor, on two surfaces. The first is bare Mo(110), and the second is amorphous SiO₂ with 4.1 OH per nm²"], "method": "Plane-wave PAW DFT, on periodic slabs. Learned potentials quenched any glass and proposed the poses and paths, and r²SCAN+rVV10 refined the lowest, so it gives the structures, bond lengths and charges. The other functionals' energies are single points on those structures, with hybrids only where the slab has a gap. A lower pose or path may exist, and only a few sorts of first reaction were searched. On a layer those were up to three sorts at what is left of the surface, and one attack on the inhibitor.", "known_errors": "Such calculations failed our test of whether they predict a measured selectivity. A kinetic rule, which we fixed beforehand, turned their energies into a call of growth on one surface, on the other, or with no selectivity. It was right for 22 of 50 published cases (44%), where always saying “no selectivity” is right for 25. Of the 25 selective cases it got 6 and had 3 backwards, and it called 9 of the other 25 selective. Where all the functionals agreed it was right for 19 of 38. On 24 further cases it got 11, as does that same guess. This tests the slabs, the energies and that rule together, and says nothing of any one energy's accuracy. The simpler comparisons of rates that are given here weren't tested themselves, and neither they nor the methods' agreement should be read as a forecast of whether or where a film grows. Each surface is one small, ideal patch, which is taken to stay as it is. A rate is that of the most reactive site that was found, however scarce, so a face with few such sites can seem as reactive as one with many. Steps, grain boundaries, dirt, later reactions, the precursor's decomposition in the gas and the growth of nuclei are left out, so a ratio of first steps' rates isn't a film's selectivity. This method's transition states missed our check against measurements: r²SCAN+rVV10 put 18 of 19, mostly of small molecules on silicon and metals, lower against the gas than experiments do, and was off by 0.38 eV on average (76% of their mean size, or 3.7 decades in a rate at 250 °C), and rev-vdW-DF2 by 0.30 eV (59%). A second check judged r²SCAN+rVV10's mean errors by pass marks that we fixed beforehand. Its measurements are mostly of small molecules, and its desorptions mostly of weakly bound ones, near 200 K. The 55 free-energy barriers to desorption from metals were 22% off, mostly too high, which passes, but is no better than guessing one value for all (rev-vdW-DF2 was 30% off, mostly too low, and misses). Without Au and Ag r²SCAN+rVV10's error is 32%, which would miss. The 31 on bare oxides and graphite were 18% off, which passes (rev-vdW-DF2 was 29% off, and misses). The 20 prefactors of desorption were 1.5 decades off, mostly too high, which only just passes, but is no better than guessing one value for all. The 16 free-energy barriers to a first reaction on metals were 26% off, mostly too low, which misses (rev-vdW-DF2 was 26% off, mostly too low, and misses). The 14 free-energy barriers to a layer's decomposition on metals were 51% off, mostly too high, which misses, and is no better than guessing one value for all (rev-vdW-DF2 was 50% off, and misses). The worst was four times too high, in a perfect layer that left its fragments no free site, and 3 more layers gave no value. The 10 chances that a precursor reacts at a collision were 4.2 decades off, too high in 8, which misses, and is no better than guessing one value for all (rev-vdW-DF2 was 4.0 decades off, too high in 8, and misses). About half of those references are our estimates from the dose that saturates a face, whereas the calculation is for its best site. The 12 chances that H₂ or CH₄ reacts at a collision with a metal were 1.6 decades off, too high in 12, which passes (rev-vdW-DF2 was 1.0 decades off, too high in 10, and passes). The 43 full layers' densities were 27% off, which misses. On metals the outcome was right for 42 of 43 molecules that react on heating, and 18 of 27 that leave whole, which misses. Another 5 of its slowest cases hadn't ended. No rate was checked for a precursor of Mo, Ru or Hf, on a native oxide, or for any precursor on a layer. The SiO₂ slab isn't in its lowest form. The values here count from the slab as it was prepared, unless they say otherwise.", "definitions": "Energies are electronic ones, in eV, with no zero-point term. A binding energy, a top and a reaction energy count from the surface and the molecule apart, and are negative where they lie lower. A reaction's top is its highest saddle, or what stands in for one, and its products may lie higher still. Its barrier is that top above the whole molecule's bound state, as it's given. No barrier was searched between that state and the gas or a path's start, so the desorption barrier is taken as the binding's size. A reaction's values are those of the site where its path was followed, and its product may lie lower at another. A table of the fastest reaction's rates takes each method's own fastest at each temperature. But on a layer each reaction's way in from the gas was followed too, and gives the top where it's the harder step. A star marks what is bound to the surface, and ·H a molecule or ligand that has taken up a hydrogen.", "rates": {"about": "Rates are by transition-state theory, from each named method's energies on r²SCAN+rVV10's structures, with a value for each temperature. The spread is the range of the methods' logarithms. rev-vdW-DF2 and optB88-vdW are close kin, so their agreement shows little. Gases are ideal, with their translation, rigid rotation, symmetry number and spin. Calculated vibrations are r²SCAN+rVV10's harmonic ones, of the whole molecule and of the surface's light atoms that it engages. A small imaginary one counts as real, and any under 50 cm⁻¹ is raised to that. Vibrations from the clean face are r²SCAN+rVV10's harmonic ones for the same sort of state without the inhibitor, so they leave out any entropy that crowding takes. Estimated vibrations come from a rule of ours, which turns a gas's rigid motions into soft vibrations and is fitted to calculated ones, so their prefactors are only typical ones. On 919 calculated states, most of them outside that fit, it misses the free energy's thermal part by 12% on average (about 13-fold in a rate at 280 °C), and by far more with bulky ligands, so it's shifted to match a like calculated state where there is one. Every site is taken to cover 0.2 nm², to match the calculated one, to ignore its neighbours and to trap each molecule that strikes it while it's empty. Desorption follows from that by detailed balance. “At once” marks a constant over kT/h, about 10¹³ s⁻¹, where this theory fails and no spread is given. A reaction's rate is how fast an unreacted site is converted for good, if that were its only reaction. A product can fall back until its by-product leaves, or until a further step uses it up, which is assumed to take a second. Only the time that a site spends unreacted is counted, so a rate can exceed that step's. A reaction with no barrier, whose product lies below the bound molecule, is taken straight from the gas, with no wait as that molecule, so its rate is an upper limit. An H atom that splits off an arriving molecule on a metal is assumed not to return. The rate includes the wait for a molecule, so it can't exceed the collisions, and methods that all reach that limit may still differ on the barrier. Tunnelling, other conformers and a weakly bound molecule's free gliding are left out, so the spread isn't the whole error. These are single steps on an ideal face, and not rates of growth.", "celsius": [250, 400, 550], "pressures_Pa": {"precursor": 10, "inhibitor": 100}}, "surfaces": {"Mo(110)": {"is": "bare Mo(110)", "work_function_eV": {"r²SCAN+rVV10": 4.74}}, "SiO₂": {"is": "amorphous SiO₂ with 4.1 OH per nm²", "note": "This is one patch of 1.5 nm² of one glass, whose sites differ from each other and from other patches'. It has strained small rings, and hollows about 5 Å deep.", "slab's_band_edges_from_the_vacuum_eV": {"r²SCAN+rVV10": {"highest_filled": -8.15, "lowest_empty": -1.93}, "HSE06-D3(BJ)": {"highest_filled": -9.09, "lowest_empty": -1.75}}}}, "precursor_on_the_clean_surfaces": {"Mo(110)": {"cell": "1.12 nm², 64 atoms before the gas, 3×3 k-points and 510 eV", "doubts": ["Some of these results are doubtful; see the notes after them."], "whole_molecule": {"held_by": "4 bonds between its Mo and the face's Mo and 8 bonds between its Cl and the face's Mo", "shortest_distances_Å": {"its Mo to the face's Mo": 2.58, "its Cl to the face's Mo": 2.41}, "its_most_stretched_bond": "Mo–Cl, by 16%", "bader_charge_of_the_bound_molecule_e": -1.8, "binding_energy_eV": {"r²SCAN+rVV10": -6.78, "rev-vdW-DF2": -6.31, "optB88-vdW": -6.23, "spread": "0.55 eV (8%)"}, "vibrations": "calculated", "desorption": {"log10_prefactor_per_second_at_400_C": 17.4, "log10_rate_constant_per_second": {"r²SCAN+rVV10": [-46.6, -32.3, -23.3], "rev-vdW-DF2": [-42.0, -28.8, -20.4], "optB88-vdW": [-41.3, -28.2, -19.9], "spread": [5.3, 4.1, 3.4]}}}, "fastest_reaction_by_r²SCAN+rVV10_at_400_C": {"equation": "MoCl₅ → MoCl₄* + Cl*", "doubts": ["Some of these results are doubtful; see the notes after them."], "sort": "scission of its Mo–Cl bond", "bader_charge_of_the_gas's_atoms_at_its_end_e": -2.19, "reaction_energy_eV": {"r²SCAN+rVV10": -7.56, "rev-vdW-DF2": -6.98, "optB88-vdW": -6.85, "spread": "0.71 eV (9%)"}, "vibrations": "calculated", "notes_on_the_results": {"doubts": ["No barrier was found on the path to its product, so its rate is an upper limit."]}}, "notes_on_the_results": {"doubts": ["The search for poses also met a reacted state (MoCl₅ → MoCl₃* + Cl* + Cl*) at about -7.7 eV in r²SCAN+rVV10, below the bound molecule and every product on the surface that is given. No path to it is given, so the molecule may be held more firmly than these values and rates suggest."]}}, "SiO₂": {"cell": "1.45 nm², 101 atoms before the gas, 1×1 k-points and 540 eV", "whole_molecule": {"held_by": "1 bond between its Mo and the face's O and 1 hydrogen bond between its Cl and the face's H", "shortest_distances_Å": {"its Mo to the face's O": 2.28, "its Cl to the face's H": 2.11}, "bader_charge_of_the_bound_molecule_e": -0.04, "binding_energy_eV": {"r²SCAN+rVV10": -1.08, "rev-vdW-DF2": -0.9, "optB88-vdW": -1.18, "HSE06-D3(BJ)": -1.15, "spread": "0.28 eV (26%)"}, "vibrations": "calculated", "desorption": {"log10_prefactor_per_second_at_400_C": 17.6, "log10_rate_constant_per_second": {"r²SCAN+rVV10": [8.3, 10.4, 11.7], "rev-vdW-DF2": [10.0, 11.7, 12.8], "optB88-vdW": [7.4, 9.7, 11.1], "HSE06-D3(BJ)": [7.6, 9.9, 11.3], "spread": [2.6, 2.0, 1.7]}}}, "fastest_reaction_by_r²SCAN+rVV10_at_400_C": {"equation": "O–H* + MoCl₅ → O–MoCl₄* + HCl", "doubts": ["Some of these results are doubtful; see the notes after them."], "sort": "exchange of its Cl with the face's O–H", "lengths_at_its_top_Å": {"O–H, parting": 1.83, "H–Cl, forming": 1.31, "Mo–O, forming": 1.96}, "reaction_energy_with_the_by_product_in_the_gas_eV": {"r²SCAN+rVV10": -0.2, "rev-vdW-DF2": -0.15, "optB88-vdW": -0.4, "HSE06-D3(BJ)": -0.35, "spread": "0.25 eV (125%)"}, "the_same_with_the_product_settled_to_a_lower_form_which_the_rates_do_not_use_eV": {"r²SCAN+rVV10": -0.67, "rev-vdW-DF2": -0.5, "optB88-vdW": -0.65, "HSE06-D3(BJ)": -0.72, "spread": "0.22 eV (33%)"}, "desorption_barrier_of_the_by_product_eV": {"r²SCAN+rVV10": 0.34, "rev-vdW-DF2": 0.31, "optB88-vdW": 0.4, "HSE06-D3(BJ)": 0.37, "spread": "0.09 eV (26%)"}, "vibrations": "calculated", "log10_prefactor_per_second_at_400_C": 13.3, "notes_on_the_results": {"doubts": ["Another proposed path, which might be lower, came to nothing in DFT."]}}, "other_reactions": [{"equation": "MoCl₅ → MoCl₄* + Cl*", "no_result": "DFT followed it, but its top, its product or its rate was unsound, so its values are left out. As calculated it wasn't clearly faster than those that are given, though it might be."}]}}, "inhibitor_on_the_clean_surfaces": {"Mo(110)": {"cell": "1.12 nm², 64 atoms before the gas, 3×3 k-points and 540 eV", "doubts": ["Some of these results are doubtful; see the notes after them."], "whole_molecule": {"held_by": "1 bond between its C and the face's Mo and 3 bonds between its O and the face's Mo", "shortest_distances_Å": {"its C to the face's Mo": 2.17, "its O to the face's Mo": 2.14}, "its_most_stretched_bond": "C–O, by 21%", "bader_charge_of_the_bound_molecule_e": -0.93, "binding_energy_eV": {"r²SCAN+rVV10": -2.15, "rev-vdW-DF2": -1.91, "optB88-vdW": -1.93, "spread": "0.24 eV (11%)"}, "vibrations": "calculated", "desorption": {"log10_prefactor_per_second_at_400_C": 18.3, "log10_rate_constant_per_second": {"r²SCAN+rVV10": [-1.7, 2.8, 5.6], "rev-vdW-DF2": [0.6, 4.6, 7.1], "optB88-vdW": [0.4, 4.5, 7.0], "spread": [2.3, 1.8, 1.5]}}}, "fastest_reaction_by_r²SCAN+rVV10_at_400_C": {"equation": "acetone → C₃H₅O* + H*, by C–H scission", "doubts": ["Some of these results are doubtful; see the notes after them."], "sort": "scission of one of its C–H bonds", "lengths_at_its_top_Å": {"C–H, parting": 1.51}, "bader_charge_of_the_gas's_atoms_at_its_end_e": -1.58, "reaction_energy_eV": {"r²SCAN+rVV10": -2.78, "rev-vdW-DF2": -2.46, "optB88-vdW": -2.4, "spread": "0.38 eV (14%)"}, "vibrations": "calculated", "log10_prefactor_per_second_at_400_C": 12.9, "notes_on_the_results": {"doubts": ["Its reaction energy is that of a lower form of the product, to which no way was calculated."]}}, "notes_on_the_results": {"doubts": ["The bound molecule has a bond far longer than in the gas (C–O, by 21%), so it's only loosely called whole."]}}, "SiO₂": {"cell": "1.45 nm², 101 atoms before the gas, 1×1 k-points and 540 eV", "whole_molecule": {"held_by": "2 hydrogen bonds between its O and the face's H", "shortest_distances_Å": {"its O to the face's H": 1.71}, "bader_charge_of_the_bound_molecule_e": 0.07, "binding_energy_eV": {"r²SCAN+rVV10": -1.16, "rev-vdW-DF2": -1.14, "optB88-vdW": -1.3, "HSE06-D3(BJ)": -1.2, "ωB97M-V": -1.14, "spread": "0.16 eV (14%)"}, "vibrations": "calculated", "desorption": {"log10_prefactor_per_second_at_400_C": 17.3, "log10_rate_constant_per_second": {"r²SCAN+rVV10": [7.3, 9.6, 11.0], "rev-vdW-DF2": [7.6, 9.8, 11.1], "optB88-vdW": [6.0, 8.6, 10.1], "HSE06-D3(BJ)": [6.9, 9.3, 10.7], "ωB97M-V": [7.5, 9.7, 11.1], "spread": [1.6, 1.2, 1.0]}}}, "fastest_reaction_by_r²SCAN+rVV10_at_400_C": {"equation": "acetone → C₃H₆O*, with new covalent bonds", "sort": "a reaction in which the face's O–Si bond parts", "lengths_at_its_top_Å": {"O–Si, parting": 1.94, "C–O, forming": 1.89, "O–Si, forming": 1.8}, "bader_charge_of_the_gas's_atoms_at_its_end_e": -0.21, "reaction_energy_eV": {"r²SCAN+rVV10": -1.3, "rev-vdW-DF2": -1.11, "optB88-vdW": -1.26, "HSE06-D3(BJ)": -1.28, "ωB97M-V": -1.32, "spread": "0.21 eV (16%)"}, "vibrations": "calculated and estimated", "log10_prefactor_per_second_at_400_C": 11.4}, "other_reactions": [{"equation": "O–H* + acetone → O–(acetone·H)*", "doubts": ["Some of these results are doubtful; see the notes after them."], "r²SCAN+rVV10": {"reaction_energy_eV": -0.64}, "notes_on_the_results": {"doubts": ["At 400 °C its product mostly falls back.", "Its reaction energy is that of a lower form of the product, to which no way was calculated."]}}]}}, "inhibitor_layers": {"Mo(110)": {"form": "a layer of C₃H₅O from acetone, held by C–Mo and O–Mo bonds (acetone → C₃H₅O* + ½ H₂)", "molecules_in_the_cell": 7, "molecules_per_nm2": 4.6, "height_Å": 4.2, "bonds_to_the_face": {"C–Mo": {"for_each_molecule": 3.4, "mean_Å": 2.35}, "O–Mo": {"for_each_molecule": 2.3, "mean_Å": 2.17}}, "share_of_the_face_hidden_from_above": 0.95, "widest_opening_from_above_Å": 1.4, "widest_opening_with_one_missing_Å": 2.8, "energy_of_adding_the_first_eV": {"r²SCAN+rVV10": -2.11, "rev-vdW-DF2": -1.96, "optB88-vdW": -1.9, "spread": "0.21 eV (10%)"}}, "SiO₂": {"no_layer": "No layer was built, since by r²SCAN+rVV10 the whole molecule leaves within a second even at 100 °C, and no reaction that was found would leave a lasting product within an hour at 1 kPa and up to 400 °C."}}, "precursor_on_a_full_layer": {"Mo(110)": {"cell": "1.54 nm², with 151 atoms in the slab and its layer, 2×2 k-points and a cutoff of 540 eV", "doubts": ["Some of these results are doubtful; see the notes after them."], "whole_molecule": {"held_by": "the charge that it has traded with the surface, with no bond or hydrogen bond, going by distances", "shortest_distances_Å": {"its Cl to an inhibitor's H": 2.62}, "height_of_its_Mo_above_the_undisturbed_layer's_highest_heavy_atom_Å": 2.7, "bader_charge_of_the_bound_molecule_e": -0.84, "binding_energy_eV": {"r²SCAN+rVV10": -1.88, "rev-vdW-DF2": -1.45, "optB88-vdW": -1.68, "spread": "0.43 eV (23%)"}, "vibrations": "estimated", "desorption": {"log10_prefactor_per_second_at_400_C": 16.8, "log10_rate_constant_per_second": {"r²SCAN+rVV10": [0.1, 3.8, 6.2], "rev-vdW-DF2": [4.2, 7.1, 8.8], "optB88-vdW": [2.1, 5.4, 7.5], "spread": [4.1, 3.3, 2.6]}}}, "note_on_the_rates": "They take the molecule to wait as the bound ion, whose coverage isn't known. An empty site's rate, which is an upper limit, has a log10 of 0.7 at 400 °C in r²SCAN+rVV10.", "notes_on_the_results": {"doubts": ["The bound precursor is partly or wholly an ion, with no bond to the face or the layer. Such ions repel, so this binding holds only for about one to a cell, and doesn't show that they would fill the sites. No hybrid checked that transfer of charge, which semilocal functionals tend to overstate."]}}}, "precursor_on_a_layer_with_one_molecule_missing": {"Mo(110)": {"cell": "1.54 nm², with 142 atoms in the slab and its layer, 2×2 k-points and a cutoff of 540 eV", "doubts": ["Some of these results are doubtful; see the notes after them."], "not_searched": ["No further reaction was searched, since in the learned potential the precursor reacts freely with the face itself."], "whole_molecule": {"held_by": "bonding of its Mo to the face's Mo and bonding of its Cl to the face's Mo", "shortest_distances_Å": {"its Cl to the face's Mo": 2.44, "its Mo to the face's Mo": 2.62}, "height_of_its_Mo_above_the_undisturbed_layer's_highest_heavy_atom_Å": -1.2, "bader_charge_of_the_bound_molecule_e": -1.8, "binding_energy_eV": {"r²SCAN+rVV10": -4.74, "rev-vdW-DF2": -4.26, "optB88-vdW": -4.42, "spread": "0.48 eV (10%)"}, "vibrations": "estimated", "desorption": {"log10_prefactor_per_second_at_400_C": 18.1, "log10_rate_constant_per_second": {"r²SCAN+rVV10": [-26.3, -16.4, -10.1], "rev-vdW-DF2": [-21.7, -12.8, -7.2], "optB88-vdW": [-23.2, -14.0, -8.2], "spread": [4.6, 3.6, 2.9]}}}, "other_reactions": [{"equation": "MoCl₅ → its products* (Mo–Cl parted)", "doubts": ["Some of these results are doubtful; see the notes after them."], "r²SCAN+rVV10": {"reaction_energy_eV": -2.92}, "notes_on_the_results": {"doubts": ["No barrier was found.", "At 400 °C its product mostly falls back.", "That nothing hinders its way from the gas is the learned potential's finding alone.", "Its product has a MoCl₄ with no bond to the face or the layer. Whether that would stay wasn't calculated."]}}], "notes_on_the_results": {"doubts": ["The search moved inhibitors by up to 2.4 Å across the face, and the energies include that. No barrier to those moves was calculated, so the layer may block more than this shows."]}}}, "comparison": {"about": "These are calculated steps on ideal slabs, and no forecast of whether or where a film grows, even where the methods agree. A rule that we built on such steps called 22 of 50 published cases of selective deposition rightly (44%), where always saying “no selectivity” gets 25. What follows comes from the same states as the rates above. The precursor's uptake is how often an empty site gains it for at least a second. Where the bound molecule stays that long, every collision is assumed to count, less any that a calculated saddle before that state turns back. Otherwise it's the collisions times the chance of its likeliest reaction that leaves its central atom there. It has a range where a product can fall back or carry that atom off, or where the whole molecule, if it ignored its neighbours, would fill most sites but leaves within a second, as the further step that uses that state up takes a second or no time. Where r²SCAN+rVV10 has a by-product leave within that second, its calculated exit is the further step, and gives no range. By our own criterion the inhibitor stays where a lone molecule takes the layer's form within 100 s at 100 Pa, and then can't return to the gas within a second. A form that loses an H to a metal, or an acidic one to a bare metallic nitride's N or a metal's adsorbed O (whose hop to the metal is assumed), stays instead unless it's over 0.2 eV uphill in free energy, with that H adsorbed or gone as H₂ at 0.1 Pa, and always where we lack the H's energy. The layer is then taken to be complete, unless heat removes one of its molecules, or takes one over the top of a scission on a metal (other than a β hydrogen's), within a second, which may only thin it, and the precursor then has no rate. Nor has it where a form that wouldn't last crosses such a top, or loses one of two fragments other than H, sooner than it returns to the gas. Otherwise, where no form stays the surface is taken to be clean, though a few molecules may still break there, and where only another form does, whose layer wasn't calculated, the precursor has no rate. A layer is full by our own cut-off on what a further molecule gains, and a missing molecule's site is as it was before the inhibitor came. Further bonds, cross-links and reactions of a molecule's leftover ligands are left out, and only a few sorts of loss were searched. A form that has given off a by-product is assumed not to return, though on a hydroxylated oxide it might, by taking a neighbouring OH's proton.", "the_inhibitor's_fate": {"Mo(110)": {"note": "These leave out its decomposition, which has no calculated rate.", "r²SCAN+rVV10": ["stays unless it decomposes", "stays but may not fill its layer", "stays but may not fill its layer"], "rev-vdW-DF2": ["stays but may not fill its layer", "stays but may not fill its layer", "stays but may not fill its layer"], "optB88-vdW": ["stays but may not fill its layer", "stays but may not fill its layer", "stays but may not fill its layer"]}, "SiO₂": {"r²SCAN+rVV10": ["reacts too slowly to stay", "reacts too slowly to stay", "doesn't stay"], "rev-vdW-DF2": ["reacts too slowly to stay", "reacts too slowly to stay", "doesn't stay"], "optB88-vdW": ["reacts too slowly to stay", "reacts too slowly to stay", "doesn't stay"], "HSE06-D3(BJ)": ["reacts too slowly to stay", "reacts too slowly to stay", "reacts too slowly to stay"], "ωB97M-V": ["reacts too slowly to stay", "reacts too slowly to stay", "reacts too slowly to stay"]}}, "log10_of_the_precursor's_uptake_on_Mo(110)_over_that_on_SiO₂": {"without the inhibitor": {"r²SCAN+rVV10": [1.0, 1.8, 2.2], "rev-vdW-DF2": [2.0, 2.5, 2.8], "optB88-vdW": [0.0, 0.4, 1.0], "spread": [2.0, 2.1, 1.8]}}, "at_400_C": {"the inhibitor": "By r²SCAN+rVV10, on Mo(110) the inhibitor stays but may not fill its layer, and on SiO₂ it reacts too slowly to stay. On Mo(110) the full layer's free energy is about 0.3 eV a cell above that of 6 of its 7 molecules, with its by-product at 0.1 Pa, so it may not fill. On Mo(110) no rate is given for the layer's loss by heat or H₂. The film's own surface is like Mo(110), so in this model further doses of the inhibitor would fare on the film as they do there.", "without the inhibitor": "By r²SCAN+rVV10, on Mo(110) the precursor binds by 6.8 eV and stays, and is assumed to be taken up at every collision, which is an upper limit, as any barrier on its way in is left out. On SiO₂ the precursor is taken up by reacting (O–H* + MoCl₅ → O–MoCl₄* + HCl), at about 10^2 s⁻¹. On SiO₂ that reaction may have an easier way than the one that is given, so the rate may be too low. Its calculated uptake is at least tenfold faster on Mo(110) by r²SCAN+rVV10 and rev-vdW-DF2, but within tenfold on the two by optB88-vdW. It's over 1 s⁻¹ on both by all 3 methods."}}, "run_times": {"about": "Measured hours of all the calculations that this pair draws on, most of which other records share. A card is a GPU.", "programs": ["dft", "dft", "PET-MAD-S 1.6.0", "simple-dftd3 1.7"], "r²SCAN+rVV10": {"core_hours": 1005.59}, "rev-vdW-DF2": {"core_hours": 108.65}, "optB88-vdW": {"core_hours": 120.76}, "HSE06-D3(BJ)": {"core_hours": 11.73, "card_hours": 0.06}, "ωB97M-V": {"core_hours": 26.74, "card_hours": 0.01}, "searches, and other runs": {"core_hours": 241.06, "card_hours": 0.17}}}